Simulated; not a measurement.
{"formula": "K2BiF5", "space_group": "Pnma", "property": "lattice thermal conductivity", "of": {"temperature_K": 300}, "method": {"name": "the phonons' Boltzmann equation with three-phonon, four-phonon and isotope scattering, and wave-like tunnelling between branches, on forces from r²SCAN", "program": "The DFT code, phono3py 4.13 and FourPhonon 1.3, with our own scripts for the force constants", "known_error": "In our tests near 300 K, some in PBEsol, crystals that were too anharmonic for this method or had imaginary modes came out at 0.3 to 4 times the measured value."}, "notes": ["The crystal is taken as perfectly ordered, and any mixing of its elements on one kind of site, as in a solid solution, would usually lower the conductivity, and greatly if their masses differ widely.", "An element's sites are numbered in the order in which the structure lists them.", "Wavevectors q are in the reciprocal axes of the conventional cell.", "The vibrations are calculated without spin–orbit coupling, which can shift them with such heavy atoms.", "The remaining notes are on the crystal's structure and ground state.", "Without spin–orbit coupling, the gap in r²SCAN of a compound of Pb, Bi or Po can be far wider than the real one, as it is in PbTe and Bi₂Te₃.", "With spin–orbit coupling a gap in r²SCAN is usually too narrow, so it needn't be nearer the real one than the gap without."], "caution": "Some of these results are doubtful; see the notes after them.", "values": {"conductivity_W_per_m_K": null}, "structure": {"cell": {"a": 11.195, "b": 7.514, "c": 6.617}, "sites": [["K", "8d", 0.1689, 0.0022, 0.0078], ["Bi", "4c", 0.044, 0.25, 0.5682], ["F", "4c", 0.1713, 0.25, 0.3143], ["F", "4c", 0.2189, 0.25, 0.7256], ["F", "4c", 0.4933, 0.25, 0.5967], ["F", "8d", 0.0951, 0.5414, 0.6176]], "relaxed_in": "r²SCAN", "starting_structure": "a calculated one from the Materials Project"}, "ground_state": {"method": "r²SCAN", "program": "dft", "energy_above_hull_meV_per_atom": 0, "magnetic_order": "none"}, "notes_on_the_results": {"notes": ["The conductivity isn't settled, since at 300 K the calculated widths of its phonons are on average 11.1% of their frequencies, and we trust this perturbation theory only up to 8%. The fitted force constants give no imaginary phonon.", "The solution itself came to 0.75 W/(m K), as a mean over directions. That and the figures below may be far off, and count as no values. In our tests, crystals that were too anharmonic mostly came out at 0.4 to 0.9 times their measured conductivities, but CuI at 4 times. The force constants were fitted to the forces in 46 randomly displaced supercells, with Born charges found by perturbation theory with r²SCAN.", "By direction, the solution came to 0.59 W/(m K) along a, 0.99 along b and 0.69 along c.", "The heat capacity is 2.19 MJ/(m³ K). In displacements as large as classical thermal motion's, the cubic forces are 26% of the harmonic ones. The strongest bonds set that figure, which says little of a loosely held atom. Over all the modes, most of which carry little heat, the phonons' widths are on average 11.1% of their frequencies. Four-phonon collisions make 16% of the scattering of those that carry the heat.", "Half of the heat is carried by phonons below 34 cm⁻¹, and nine tenths below 199, in a spectrum that reaches 440. Half is carried by free paths of over 5.5 nm, in modes that hold 0.66% of the heat capacity. Half is carried by phonons that are faster than 1.6 km/s, and half by those that live longer than 3.1 ps. These medians follow whichever modes still carry the heat, so more scattering can raise them.", "By frequency, in steps of 50 cm⁻¹ from zero, the shares of the heat are 71, 13, 4, 2, 3 and 2%, with 4% above 300. By branch, counted from the lowest at each wavevector, the first 6 carry 21, 22, 19, 5, 4 and 2%, and the other 90 together 28%.", "These are the 8 modes with the largest shares of the heat on this mesh of 175 wavevectors, each with its number of equivalent wavevectors, its frequency, speed and lifetime, and their joint share: branch 3 at q = (0, 1/5, 0), ×2, 34 cm⁻¹, 3.5 km/s, 6.9 ps, 4.4%; branch 3 at q = (1/5, 1/5, 0), ×4, 37 cm⁻¹, 2.9 km/s, 4.2 ps, 2.7%; branch 2 at q = (1/5, 1/5, 1/7), ×8, 23 cm⁻¹, 1.6 km/s, 8.1 ps, 2.7%; branch 2 at q = (1/5, 0, 0), ×2, 12 cm⁻¹, 2.0 km/s, 22 ps, 2.6%; branch 3 at q = (0, 0, 1/7), ×2, 23 cm⁻¹, 3.0 km/s, 7.0 ps, 2.5%; branch 3 at q = (1/5, 0, 0), ×2, 16 cm⁻¹, 2.5 km/s, 12 ps, 2.3%; branch 1 at q = (1/5, 0, 0), ×2, 9 cm⁻¹, 1.6 km/s, 30 ps, 2.2%; branch 2 at q = (0, 1/5, 1/7), ×4, 21 cm⁻¹, 1.7 km/s, 10.0 ps, 2.2%. The modes nearest Γ also stand for the longer waves that the mesh misses, so their shares, and those of the lowest frequencies, depend on the mesh. The four-phonon rates are sampled at random, so the lifetime and share of a mode that is scattered mostly that way can be far off.", "It would be 10% higher without four-phonon scattering, the same with one isotope of each element, and the same by relaxation times. Tunnelling between modes gives 50% of it, or 0.38 W/(m K), which is left out of the shares of the heat above. Our own correction for the longest sound waves, which phono3py's mesh samples poorly, gives 9% of the conductivity. In grains of 100 nm, whose walls scatter every phonon, it is 0.71 W/(m K), or 95% as much. That includes 0.38 W/(m K) of tunnelling, which was calculated again with the walls' scattering added to the modes' widths. Of the heat in those grains, tunnelling aside, half is carried below 37 cm⁻¹ and nine tenths below 225, and the lowest three branches carry 57%. With tunnelling, the conductivity within such a grain is 0.55 W/(m K) along a, 0.94 along b and 0.65 along c. Tunnelling isn't calculated again for the mean values without four-phonon scattering and with one isotope of each element, but is held at 0.38 W/(m K).", "By the fitted force constants, the lowest optical mode at Γ is 42 cm⁻¹, moving the atoms mostly along b, with 66% of its kinetic energy on Bi, 20% on F (10% on F4) and 14% on K; and the lowest mode of the waves that double the cell, at q = (1/2, 0, 0), is 23 cm⁻¹, moving the atoms mostly along c, with 56% of its kinetic energy on Bi, 26% on F (11% on F4) and 19% on K. Under 40 cm⁻¹ the fit can be off by tens of cm⁻¹, and can hide a weak instability. A mode can be low because its atoms are heavy, so these shares needn't show which atom is held most loosely.", "At 300 K its phonons are strongly damped. Heat then also shifts their frequencies, which is left out, and can change the value by a third or more.", "A separate calculation of its harmonic spectrum, by frozen waves, found no imaginary mode at its own wavevectors.", "The remaining notes are on the crystal's structure and ground state.", "Learned potentials relaxed some other structures of this formula and put them higher, and DFT didn't calculate them, so one may still be lower.", "The ground state's band edges weren't searched for again with spin–orbit coupling, so its gap with that may be too wide."]}, "run_times": {"this_property": ["Drawing of randomly displaced supercells: 3 s on 4 vCPUs (AMD EPYC).", "r²SCAN single point, 50 runs: from 9 s (96 atoms, 2 k-points) to 70 s (160 atoms, 6 k-points) on 16 vCPUs, summing to 19 min.", "r²SCAN DFPT permittivity and Born charges with their ground state (32 atoms, 18 k-points, further k-points of its own for the field's response): 28 s on 16 vCPUs (AMD EPYC).", "phono3py and FourPhonon, phonon Boltzmann transport with three-phonon scattering and randomly sampled four-phonon processes, after a fit of force constants to given forces (32 atoms, 175 three-phonon q-points): 7.5 min on 16 vCPUs (AMD EPYC).", "Together these used 7.3 vCPU-hours."]}}